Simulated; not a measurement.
{"formula": "C3H8N10O4", "space_group": "P-1", "property": "band gap", "method": {"name": "HSE06, without phonons or spin–orbit coupling, but for the values that name the coupling", "program": "dft", "known_error": ""}, "notes": ["HSE06's band edges were sought on its k-mesh, at points where the ground state's bands lie at or near their edges, and where its own levels pointed to a narrower gap. So a place that symmetry doesn't fix is usually taken from those bands, and is only rough.", "Coordinates of k are in the reciprocal axes of the conventional cell."], "caution": "The crystal's structure or ground state is in some doubt; see the notes after the results.", "values": {"band_gap_eV": 3.05, "gap_type": "indirect", "valence_top_at": "zone-boundary point k = (0, 0.5, 0)", "conduction_bottom_at": "near k = (0.21, −0.32, 0.19)", "least_direct_gap_eV": 3.09, "least_direct_gap_at": "zone-boundary point k = (0, 0.5, 0)", "band_gap_with_spin_orbit_eV": 3.05}, "structure": {"cell": {"a": 6.36, "b": 8.482, "c": 8.711, "alpha": 101.81, "beta": 88.85, "gamma": 98.8}, "sites": [["C", "2i", 0.133, 0.2381, 0.0226], ["C", "2i", 0.2477, 0.627, 0.4982], ["C", "2i", 0.252, 0.7935, 0.5015], ["H", "2i", 0.1509, 0.8121, 0.8808], ["H", "2i", 0.1534, 0.7209, 0.0426], ["H", "2i", 0.1674, 0.0323, 0.271], ["H", "2i", 0.1531, 0.3265, 0.823], ["H", "2i", 0.1809, 0.2276, 0.3535], ["H", "2i", 0.4005, 0.2125, 0.1284], ["H", "2i", 0.4867, 0.2235, 0.8078], ["H", "2i", 0.5199, 0.4213, 0.8758], ["O", "2i", 0.2921, 0.0684, 0.5823], ["O", "2i", 0.3001, 0.3898, 0.5639], ["O", "2i", 0.3383, 0.6068, 0.7464], ["O", "2i", 0.4008, 0.9298, 0.7392], ["N", "2i", 0.0784, 0.7812, 0.9769], ["N", "2i", 0.1303, 0.1412, 0.2568], ["N", "2i", 0.1377, 0.6557, 0.2773], ["N", "2i", 0.1756, 0.5451, 0.3571], ["N", "2i", 0.1839, 0.8067, 0.3617], ["N", "2i", 0.2385, 0.3077, 0.9133], ["N", "2i", 0.2396, 0.1856, 0.1271], ["N", "2i", 0.2994, 0.5369, 0.6101], ["N", "2i", 0.3185, 0.9393, 0.6156], ["N", "2i", 0.4591, 0.3117, 0.9012]], "relaxed_in": "r²SCAN+rVV10", "starting_structure": "a measured one from the Crystallography Open Database"}, "ground_state": {"method": "r²SCAN+rVV10", "program": "dft", "energy_above_hull_meV_per_atom": 493, "band_gap_eV": 1.93, "magnetic_order": "none"}, "notes_on_the_results": {"notes": ["Spin–orbit coupling doesn't change the gap in r²SCAN on this structure, and so is taken not to change HSE06's.", "The remaining notes are on the crystal's structure and ground state.", "The crystal's relaxation moved far from the starting structure.", "Its volume ends 9% smaller than in the measured structure from which it began. The calculation leaves out thermal and zero-point expansion."]}, "run_times": {"this_property": ["HSE06 single point with band energies (50 atoms, 24 k-points, bands at 5 k-points): 52 s on 32 vCPUs (Intel Xeon).", "r²SCAN single point, 2 runs (50 atoms): 9 s (24 k-points) and 31 s (96 k-points) on 16 vCPUs.", "r²SCAN single point with band energies, 2 runs (50 atoms, 24 k-points): 12 s (bands at 23 k-points) and 16 s (bands at 93 k-points) on 16 vCPUs.", "r²SCAN+SOC single point with band energies (50 atoms, 24 k-points, with a search for the band edges over many further k-points): 42 s on 16 vCPUs (Intel Xeon).", "Together these used 57 vCPU-minutes.", "Of these, the runs added for a study of the band edges with spin–orbit coupling (methods run: r²SCAN, r²SCAN+SOC) used 29 vCPU-minutes.", "A calculation may also rest on runs that weren't added for it."]}}